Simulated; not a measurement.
{"formula": "CdZn(SCN)4", "space_group": "I-4", "property": "surface energy and band edges", "of": {"face": "(2 3 1)", "terminations": ["S, with N at 0.40 Å beneath it as cut", "S, with SN at 0.36 Å beneath it as cut"]}, "method": {"name": "r²SCAN on a slab", "program": "dft"}, "notes": ["The cut isn't flat, but goes round some atoms.", "The cut breaks 2.7 Cd–S (2.58 Å) and 1.8 Zn–N (1.95 Å) bonds per nm², for the two new faces together.", "The slab's two sides differ, so its energy and stress are their means, and any pair of numbers is in the order of the terminations.", "The slab is bare and stoichiometric. A learned potential (PET-OMat) chose its cut.", "The remaining notes are on the crystal's structure and ground state.", "The gap in r²SCAN is typically 20 to 30% too narrow, by our tests."], "caution": "Some of these results are doubtful; see the notes after them.", "structure": {"cell": {"a": 11.116, "c": 4.548}, "sites": [["Cd", "2a", 0, 0, 0], ["Zn", "2c", 0, 0.5, 0.25], ["C", "8g", 0.0734, 0.2753, 0.8849], ["N", "8g", 0.0441, 0.3611, 0.0131], ["S", "8g", 0.1179, 0.1571, 0.6993]], "relaxed_in": "r²SCAN", "starting_structure": "a measured one from the Crystallography Open Database", "slab": {"atoms": 98, "thickness_A": 17.9, "surface_cell": {"a": 8.18, "b": 14.36, "gamma": 110.5}}}, "values": {"mean_surface_energy_J_per_m2": null, "ionisation_energy_eV": null, "electron_affinity_eV": null}, "ground_state": {"method": "r²SCAN", "program": "dft", "energy_above_hull_meV_per_atom": 271, "magnetic_order": "none"}, "notes_on_the_results": {"notes": ["As cut, the slab has an electric field inside, from a polar cut or from charge that passes between its sides, and it wasn't relaxed. Another termination of this face needn't have one. Such a field tilts a slab's levels, and makes its energy depend on its thickness. So its figures are unreliable, and none is given as a value."], "on_the_method": {"known_error": "None applies, since it gives no value."}}, "run_times": {"this_property": ["The learned potential PET-OMat, first guess at the structure, which DFT may not use (14 atoms): 10 s on 4 vCPUs (AMD EPYC).", "The learned potential PET-OMat, screening and relaxations of candidate slabs, 5 runs (at most 128 atoms): from 2.9 min (1 face) to 9.4 min (12 faces) on 16 vCPUs, summing to 25 min.", "r²SCAN single point, 19 runs: from 26 s (42 atoms, 10 k-points, cell with vacuum) to 9.2 min (84 atoms, 42 k-points, cell with vacuum) on 16 vCPUs, summing to 58 min.", "r²SCAN single point, 5 runs (14 atoms): from 18 s (50 k-points) to 33 s (54 k-points) on 4 vCPUs (Intel Xeon), summing to 2.0 min.", "r²SCAN relaxation in a fixed cell (42 atoms, 8 k-points, cell with vacuum, 20 steps): 1.8 min on 16 vCPUs (Intel Xeon).", "r²SCAN single point with band energies (14 atoms, 24 k-points, bands at 1 k-point): 14 s on 4 vCPUs (Intel Xeon).", "HSE06 single point (14 atoms, 24 k-points): 16 s on 16 vCPUs (Intel Xeon).", "Together these used 23 vCPU-hours.", "These runs were for 8 cuts of its faces together."]}}